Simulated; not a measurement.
{"formula": "BaSrAgIn", "space_group": "Amm2", "property": "electric field gradients and quadrupole couplings", "method": {"name": "r²SCAN", "program": "dft", "known_error": "In our tests on 74 crystals, 83 quadrupole couplings of various elements lay typically 10% from the measured ones, and within 25% four times in five, though small ones can be far off."}, "notes": ["The gradients are for atoms at rest. Vzz is the tensor's principal value of largest size. A coupling is the size of eQVzz/h, for the isotope's tabulated quadrupole moment Q (Stone, IAEA, INDC(NDS)-0833, 2021).", "Spin–orbit coupling is left out, which can move the gradients at and beside In. In our tests it moved some heavy elements' by next to nothing, and Bi's in Bi₂Se₃ by over half."], "caution": "Some of these results are doubtful; see the notes after them.", "values": {"sites": {"Ba": {"Vzz_1e21_V_per_m2": 3.88, "asymmetry": 0.61, "isotope": "137Ba", "quadrupole_coupling_size_MHz": 22.1, "highest_NQR_line_MHz": 11.7}, "Sr": {"Vzz_1e21_V_per_m2": 5.2, "asymmetry": 0.21, "isotope": "87Sr", "quadrupole_coupling_size_MHz": 38.4, "highest_NQR_line_MHz": 6.37}, "Ag": {"Vzz_1e21_V_per_m2": 12.6, "asymmetry": 0.87}, "In": {"Vzz_1e21_V_per_m2": 8.77, "asymmetry": 0.69, "Vzz_axis": "along b", "isotope": "115In", "quadrupole_coupling_size_MHz": 164, "highest_NQR_line_MHz": 26.2}}}, "structure": {"cell": {"a": 5.009, "b": 4.629, "c": 12.721}, "sites": [["Ba", "2a", 0, 0, 0], ["Sr", "2b", 0.5, 0, 0.283], ["Ag", "2b", 0.5, 0, 0.5937], ["In", "2a", 0, 0, 0.713]], "relaxed_in": "r²SCAN", "starting_structure": "a calculated one from the Alexandria database"}, "ground_state": {"method": "r²SCAN", "program": "dft", "energy_above_hull_meV_per_atom": 75, "magnetic_order": "none"}, "notes_on_the_results": {"notes": ["By Löwdin's projections, In's p orbital along the axis of Vzz holds 0.76 electrons, and the two across it 0.89 each on average. These counts move charge from anions to cations, so they compare only between sites with like neighbours, and to about 0.03 electron. In our tests an imbalance of under 0.2 electron followed the gradient poorly.", "At Ba, Sr and Ag, a coarser mesh of k-points may change the gradient by up to a quarter, or by 0.04 × 10²¹ V/m² where it is small.", "Where the asymmetry is near 1, Vzz's sign and axis say little."]}, "run_times": {"this_property": ["r²SCAN single point with electric field gradients, 2 runs (4 atoms): 19 s (2,880 k-points) and 36 s (6,912 k-points) on 16 vCPUs (AMD EPYC).", "r²SCAN single point (4 atoms, 1,536 k-points): 61 s on 4 vCPUs (AMD EPYC).", "Together these used 19 vCPU-minutes."]}}